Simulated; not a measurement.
{"formula": "Ag4AuIn", "space_group": "Cmmm", "property": "electric field gradients and quadrupole couplings", "method": {"name": "r²SCAN", "program": "dft", "known_error": "These runs use's own PAW data, which differ from the ground state's."}, "notes": ["The gradients are for atoms at rest. Vzz is the tensor's principal value of largest size. A coupling is the size of eQVzz/h, for the isotope's tabulated quadrupole moment Q (Stone, IAEA, INDC(NDS)-0833, 2021). A site's number counts its element's sites in the structure's order.", "Spin–orbit coupling is left out, which can move the gradients at and beside Au and In. In our tests it moved some heavy elements' by next to nothing, and Bi's in Bi₂Se₃ by over half."], "caution": "Some of these results are doubtful; see the notes after them.", "values": {"sites": {"Ag1": {"Vzz_1e21_V_per_m2": -1.55, "asymmetry": 0.46}, "Ag2": {"Vzz_1e21_V_per_m2": -1.71, "asymmetry": 0.58}, "Au": {"Vzz_1e21_V_per_m2": -7.91, "asymmetry": 0.06, "Vzz_axis": "along b", "isotope": "197Au", "quadrupole_coupling_size_MHz": 105, "highest_NQR_line_MHz": 52.4}, "In": {"Vzz_1e21_V_per_m2": 1.28, "asymmetry": 0.48, "isotope": "115In", "quadrupole_coupling_size_MHz": 23.8, "highest_NQR_line_MHz": 3.9}}}, "structure": {"cell": {"a": 4.11, "b": 12.815, "c": 4.107}, "sites": [["Ag", "4i", 0, 0.3296, 0], ["Ag", "4j", 0, 0.1687, 0.5], ["Au", "2a", 0, 0, 0], ["In", "2c", 0.5, 0, 0.5]], "relaxed_in": "r²SCAN", "starting_structure": "a calculated one from the Alexandria database"}, "ground_state": {"method": "r²SCAN", "program": "dft", "energy_above_hull_meV_per_atom": 16, "magnetic_order": "none"}, "notes_on_the_results": {"notes": ["By Löwdin's projections in the DFT code, Au's d orbitals hold 9.73 electrons, and dxy + dx²−y² − (dxz + dyz)/2 − dz² is −0.06, with z along the axis of Vzz. These counts move charge from anions to cations, so they compare only between sites with like neighbours, and to about 0.03 electron. A positive imbalance makes Vzz more positive, but uneven p orbitals, which aren't counted, often outweigh it.", "The gradient at Au is less sure than the known error says. Those of linear gold(I) were 11 to 38% too small, and those of square-planar gold(III) up to 1.9 mm/s off, most of all where the measured one is near zero.", "At Ag1, Ag2 and In, a coarser mesh of k-points may change the gradient by up to a quarter, or by 0.04 × 10²¹ V/m² where it is small."]}, "run_times": {"this_property": ["r²SCAN single point with electric field gradients (6 atoms, 3,900 k-points): 2.6 min on 4 vCPUs (Intel Xeon).", "r²SCAN single point with electric field gradients on a coarser k-mesh as a check (6 atoms, 1,728 k-points): 26 s on 4 vCPUs (Intel Xeon).", "r²SCAN single point (6 atoms, 768 k-points): 34 s on 4 vCPUs (Intel Xeon).", "Together these used 14 vCPU-minutes."]}}